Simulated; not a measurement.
{"formula": "Na2Cu2PoO6", "space_group": "C2/m", "property": "orbital make-up of the electronic states", "method": {"name": "r²SCAN+U (U = 3 eV on Cu), with Löwdin's projections of the states", "program": "our DFT code", "known_error": "In our tests on eleven compounds of Cr to Ni, VASP's U, which acts on other orbitals than our DFT code's, gave the d states 1 to 9 points more of the valence edge, in one made the lowest empty state another band's, and moved the d states' centre up by up to 0.4 eV and the anion's p down by up to 0.6 in the five where those were compared, while another choice of orbitals often changes a share by 10 to 60% of itself."}, "notes": ["Our DFT code projects the states on free atoms' orbitals, made orthogonal by Löwdin's method, and our own script averages over energy, so counts and shares are approximate.", "A shell's centre is the mean energy of the middle 80% of its filled states, over all its element's atoms, and its marks are the means around their 10% and 90% points. Its count includes its share of the bonds, so a formally empty shell has one too.", "What a shell has below the lowest energy that is counted, as in the 2s bands of N, O and F, is left out, so its count can be short.", "Energies are from the valence-band top, and states are counted down to −12 eV. A shell may have gaps between its marks, so its centre is a mean and needn't be a level. Weight in a distant band can pull a mark far out, and the centre too.", "The U lowers the filled states of the shell that it acts on and raises the empty ones, so these figures depend on its size.", "The shares of the highest filled and the lowest empty state are means over any states that are degenerate with them. Those within 0.3 eV can differ, since a flatter band nearby can outweigh that state.", "These states are calculated without spin–orbit coupling, which would split Po 6p.", "The remaining notes are on the crystal's structure and ground state.", "Nearly all the compounds of Po from which the hull is built are copies of like elements' compounds, so a missing competing phase is likelier than usual.", "In our tests on ten oxides and oxychlorides of divalent Cu, the gap in r²SCAN with a U missed measured ones by 0.4 eV on average, and was from 1.0 too narrow to 0.4 too wide.", "r²SCAN+U can choose the wrong magnetic order, or give one to a crystal that really has none."], "caution": "Some of these results are doubtful; see the notes after them.", "structure": {"cell": {"a": 5.908, "b": 8.83, "c": 6.031, "beta": 114.55}, "sites": [["Na", "4g", 0, 0.185, 0], ["Cu", "4h", 0, 0.3372, 0.5], ["Po", "2c", 0, 0, 0.5], ["O", "4i", 0.2547, 0, 0.3358], ["O", "8j", 0.1902, 0.1735, 0.72]], "relaxed_in": "r²SCAN+U (U = 3 eV on Cu)", "starting_structure": "a guess, made by putting other elements into another crystal's structure, with its cell estimated from like compounds, by learned potentials and a fit to DFT's volumes"}, "values": {"filled_shells": {"Cu 3d": {"electrons_per_atom": 9.2, "centre_eV": -3.21, "lower_mark_eV": -5.3, "upper_mark_eV": -1.2}, "Po 6p": {"electrons_per_atom": 1.3, "centre_eV": -4.96, "lower_mark_eV": -5.9, "upper_mark_eV": -2.7}, "O 2p": {"electrons_per_atom": 5.1, "centre_eV": -2.48, "lower_mark_eV": -5.2, "upper_mark_eV": -0.6}}, "shares_within_0.3_eV_of_the_valence_band_top_percent": {"O 2p": 76, "Cu 3d": 21, "Po 6p": 1, "the rest": 3}, "shares_within_0.3_eV_of_the_conduction_band_bottom_percent": {"O 2p": 55, "Cu 3d": 3, "the rest": 41}, "shares_of_the_highest_filled_state_percent": {"O 2p": 77, "Cu 3d": 20, "Po 6p": 1, "the rest": 2}, "shares_of_the_lowest_empty_state_percent": {"O 2p": 50, "Cu 3d": 3, "the rest": 47}}, "ground_state": {"method": "r²SCAN+U", "program": "our DFT code", "energy_above_hull_meV_per_atom": 10, "magnetic_order": "antiferromagnetic"}, "notes_on_the_results": {"notes": ["The rest of the states lies in shells that aren't named, such as most elements' outer s, or in no orbital, as between the atoms. At the conduction-band bottom it is so large that the named shells are a poor description. Most metals' empty p shells aren't projected on, so their neighbours' counts and shares take in part of that weight.", "The remaining notes are on the crystal's structure and ground state.", "The electrons with a U may settle in several states, and this is the lowest that a search found in this cell."]}, "run_times": {"this_property": ["Our DFT code, r²SCAN+U single point with density of states (22 atoms, 75 k-points, 660-point k-mesh for the density of states, spin-polarised): 8.9 min on 16 vCPUs (Intel Xeon)."]}}